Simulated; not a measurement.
{"formula": "NaCrPu2N4", "space_group": "Cmcm", "property": "Bader charges", "method": {"name": "r²SCAN, with Bader's analysis of the density", "program": "our DFT code", "known_error": "In our tests on over 100 crystals, our DFT code's and VASP's mean charges of an element differed by 0.01 e in the median, and by about 0.3 e at most, in perchlorates, where our DFT code's match a calculation with all the electrons."}, "notes": ["Sites are numbered by element in the order of the structure's list, and are given only where an element's atoms differ by 0.05 e or more.", "A Bader charge is not an oxidation state: in a salt it's usually smaller, and in an alloy it also counts how the atoms share the space.", "Our own script averages the atoms' charges, and gives any maximum of the density on a bond between two like atoms of a non-metal or metalloid to those atoms.", "Electrons between the atoms, as in an electride, count as an atom's unless the density has a maximum there.", "The values leave out spin–orbit coupling.", "The remaining notes are on the crystal's structure and ground state.", "A partly filled 5f shell has several states in r²SCAN, and a calculation can end in one that is up to 0.1 eV per atom above the lowest, with another gap and another ranking of the magnetic orders. In our tests, r²SCAN's volumes for metals with moments on plutonium ran from 6% too small to 10% too large.", "The ground state's moments on plutonium are the spins alone, without the orbital moments that spin–orbit coupling brings. The real moments on plutonium, and their order, may be quite different, and in many such metals they vanish.", "DFT can miss strong correlation in the 5f bands of plutonium, so the real states at the Fermi level may be quite different.", "r²SCAN can give a metal moments that are too large, or that the real one lacks, and can choose the wrong order."], "caution": "The crystal's structure or ground state is in some doubt; see the notes after the results.", "values": {"mean_charges_e": {"Na": 0.87, "Cr": 1.48, "Pu": 1.93, "N": -1.55}, "charges_of_unlike_sites_e": {"N1": -1.65, "N2": -1.55, "N3": -1.51}, "mean_basin_volumes_Å3": {"Na": 10.6, "Cr": 10.3, "Pu": 17.9, "N": 16.5}}, "structure": {"cell": {"a": 3.473, "b": 12.121, "c": 11.655}, "sites": [["Na", "4c", 0, 0.0672, 0.25], ["Cr", "4c", 0, 0.8114, 0.25], ["Pu", "8f", 0, 0.3701, 0.0431], ["N", "4a", 0, 0, 0], ["N", "4c", 0, 0.3881, 0.25], ["N", "8f", 0, 0.2483, 0.6059]], "relaxed_in": "r²SCAN", "starting_structure": "a calculated one from the Alexandria database"}, "ground_state": {"method": "r²SCAN", "program": "our DFT code", "energy_above_hull_meV_per_atom": 79, "magnetic_order": "ferromagnetic"}, "notes_on_the_results": {"notes": ["The remaining notes are on the crystal's structure and ground state.", "Without a U, r²SCAN may turn an insulating nitride with moments into a metal: in our tests HSE06 opened a gap of over 0.3 eV in 12 of 40 such metals."]}, "run_times": {"this_property": ["Our DFT code, r²SCAN single point with Bader charges (16 atoms, 450 k-points, spin-polarised): 2.0 min on 16 vCPUs (Intel Xeon)."]}}